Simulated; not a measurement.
{"material": "amorphous SiO₂/largely crystalline HfO₂ with an oxide layer of 75% Nb and 25% Mg", "family": "dipole layers between amorphous silica and largely crystalline hafnia", "design": {"dopant": "Mg", "codopant": "Nb", "share": 75}, "added_cations_1e14_per_cm2": {"Mg": 1.81, "Nb": 5.44}, "method": "Learned potentials made this structure. NEP89 quenched the two films, and PET-MAD relaxed them, and then, with every mass set to 25 u, melted the middle of the stack at 5000 K, held it at 3200 K for 4.5 ps, cooled it to 1400 K in 9 ps and then to 100 K, and relaxed it. r²SCAN at 500 eV (PAW, Γ point, dipole correction) then relaxed it for up to 12 steps, towards 0.12 eV/Å. Atoms tagged 0 stayed where the potentials put them, and those tagged 2 moved as one body. The undoped stacks' and crystalline oxides' values were calculated beforehand in the DFT code, with the same PAW files. A threshold shift is the vacuum step of a blank, which is the same stack with a layer of HfO₂, less this stack's.", "check_against_measurements": "This method missed its check: for six elements, differences between mean shifts were 0.32 V off, where 0.25 was allowed and predicting no change gives 0.44. That supports a large change's direction, and not its size. The other quantities are unchecked. No measured shift was compared for Nb.", "limits": "There is no silicon channel, gate metal or fixed charge, and the layer was put at the interface by hand. The potentials have no explicit long-range electrostatics. PET-MAD's energies favour large dipoles more than r²SCAN's do, so it probably exaggerates differences between layers. The slab's free faces can set its gap. The melt's height is fixed by an assumed volume for each oxide, which the added thickness mostly repeats.", "note": "This is one small glass. Its step scatters from glass to glass by 0.6 to 1.2 V, depending on the layer, so only the mean of many is a prediction. A state's shares are as the DFT code divides it among the atoms, and another division would give other shares.", "zero_of_the_shifts": "The blank only adds HfO₂ to HfO₂, which should shift nothing, yet its vacuum step lies 0.26 ± 0.05 V from that of the stack with no layer, for an unknown cause. So the zero of these shifts is unsure by about that much, and those from the blank were mostly more negative than the measured ones. This layer's mean shift is negative from the blank and positive from the stack with no layer, so the calculation doesn't show which way it moves a threshold.", "threshold_shift_of_all_cells_V": {"mean": -0.23, "standard_error": 0.07, "cells": 128, "mean_from_the_stack_with_no_layer": 0.035}, "r2SCAN": {"vacuum_step_hafnia_less_silica_eV": -1.223, "slab_gap_eV": 3.124, "highest_filled_state_shares": {"O": 0.95, "Si": 0.0, "Hf": 0.05, "Nb": 0.0, "Mg": 0.0}, "lowest_empty_state_shares": {"O": 0.31, "Si": 0.0, "Hf": 0.03, "Nb": 0.65, "Mg": 0.0}, "threshold_shift_V": -0.067, "largest_force_left_eV_per_angstrom": 0.106, "dopants": {"Mg": {"effective_coordination_number": 4.36, "oxygen_bond_angstrom": 2.032, "share_of_its_oxygens_on_Si": 0.7, "share_of_its_oxygens_on_Hf": 0.4}, "Nb": {"effective_coordination_number": 4.53, "oxygen_bond_angstrom": 1.905, "share_of_its_oxygens_on_Si": 0.29, "share_of_its_oxygens_on_Hf": 0.42}}, "Si_O_Si_bridges": 42, "oxygens_on_one_Si": 12, "O_O_bonds": 0}, "structure_from_the_learned_potentials": {"cell_angstrom": [10.5, 10.5, 29.0], "elements": "O Si O Si O O O Si Si Si Si O O O O O O O Si O O O O O O O O Si Si O O O Si Si Si Si O O O O O Si O Si Si O O Si O O O Si Si Si O O Si O O O O O O O O O O Si Si O O Si O O O Hf Hf O O O O Hf Hf O O Hf O O O Hf Hf O Hf O O O O O O Hf Hf Hf O Hf Hf O O O O O O O O O Hf Hf Hf O O O O Hf Hf O O O Hf O O Hf O Hf Hf O Hf O O O O Hf O O O O O O Nb O Nb O Mg O O O Nb O O O Mg Nb O O O Nb Nb O O O O", "tags": "0001110010001000011100110010001011000011000011100001111111001111101111101221112211222212211111211122221112111111111222212222221111212121221222221111111111111111111111111", "positions_angstrom": [[5.39, 8.342, 5.721], [2.246, 3.444, 5.805], [2.34, 6.485, 7.789], [0.021, 6.217, 12.912], [8.959, 5.855, 9.965], [6.811, 2.39, 12.711], [1.194, 2.421, 5.088], [0.856, 8.887, 6.304], [7.69, 4.877, 9.919], [4.861, 2.137, 6.42], [2.404, 6.354, 6.16], [0.125, 1.775, 7.413], [9.949, 8.606, 9.852], [1.341, 10.381, 5.866], [5.27, 7.155, 8.037], [6.27, 3.005, 6.432], [5.158, 4.375, 8.28], [3.173, 3.315, 9.937], [2.346, 2.091, 10.728], [4.868, 6.876, 12.483], [3.773, 2.955, 5.513], [7.704, 4.504, 8.316], [8.576, 9.875, 13.215], [4.817, 4.232, 12.199], [3.962, 6.274, 5.792], [1.108, 8.76, 7.901], [2.014, 8.453, 10.18], [6.443, 4.4, 7.284], [5.823, 9.786, 6.335], [7.312, 9.922, 5.746], [8.47, 0.039, 10.58], [1.628, 7.661, 5.565], [5.701, 5.568, 12.08], [8.292, 2.954, 12.35], [0.986, 2.712, 8.393], [5.941, 8.342, 8.892], [6.418, 5.698, 6.292], [5.719, 9.681, 7.964], [3.25, 0.696, 10.758], [0.564, 7.55, 12.187], [4.353, 1.982, 7.971], [0.433, 1.247, 5.909], [5.031, 0.62, 5.862], [8.786, 10.09, 6.299], [0.594, 8.687, 11.029], [4.895, 8.44, 10.111], [5.701, 10.317, 11.843], [1.553, 7.498, 8.803], [9.752, 8.802, 6.036], [9.444, 0.815, 5.447], [1.853, 4.984, 5.47], [5.328, 2.697, 12.024], [10.412, 5.161, 10.069], [4.721, 7.9, 13.755], [0.329, 10.107, 11.751], [1.792, 2.608, 12.066], [9.279, 0.148, 12.027], [5.516, 2.547, 10.38], [0.121, 3.906, 9.04], [8.699, 10.322, 7.914], [7.493, 8.354, 9.28], [6.401, 5.628, 10.596], [8.912, 3.882, 13.522], [0.862, 6.354, 9.655], [1.307, 1.667, 9.561], [2.088, 3.343, 7.404], [0.106, 5.001, 11.716], [8.67, 9.503, 9.358], [4.56, 3.091, 9.145], [8.113, 3.634, 10.882], [9.392, 1.769, 12.27], [5.295, 6.881, 6.435], [6.273, 7.572, 20.322], [7.872, 0.655, 23.908], [7.544, 9.405, 22.095], [3.77, 7.551, 16.993], [7.502, 7.591, 17.706], [0.991, 7.738, 20.314], [10.313, 0.66, 23.857], [5.015, 9.411, 21.899], [4.192, 7.207, 15.091], [5.539, 9.342, 19.644], [1.182, 4.155, 22.384], [2.621, 4.154, 23.91], [5.062, 7.659, 23.857], [9.018, 5.905, 23.484], [6.008, 4.206, 20.264], [7.872, 4.155, 23.912], [2.295, 2.405, 22.096], [9.067, 2.566, 19.85], [5.486, 2.392, 19.602], [0.247, 9.455, 18.565], [5.588, 0.341, 13.954], [5.449, 8.546, 17.594], [2.622, 0.654, 23.91], [0.552, 6.161, 17.92], [4.474, 1.747, 12.992], [8.938, 4.524, 19.966], [7.544, 2.406, 22.097], [3.766, 5.904, 23.485], [3.767, 9.403, 23.484], [6.432, 4.156, 22.385], [3.812, 8.036, 19.723], [10.317, 5.871, 19.774], [1.869, 2.47, 19.489], [2.294, 9.405, 22.095], [1.158, 4.2, 20.268], [3.839, 5.964, 18.061], [7.442, 2.511, 18.618], [1.402, 3.907, 16.61], [8.971, 0.638, 20.285], [3.685, 9.004, 13.038], [0.024, 2.452, 18.527], [4.218, 0.063, 15.34], [2.242, 9.258, 19.625], [1.181, 0.655, 22.384], [9.018, 2.405, 23.485], [10.313, 4.16, 23.854], [10.267, 2.412, 21.9], [6.073, 8.775, 14.051], [7.873, 7.655, 23.909], [1.182, 7.655, 22.382], [9.017, 9.405, 23.484], [2.622, 7.653, 23.908], [10.266, 9.414, 21.898], [10.265, 5.914, 21.898], [5.154, 5.982, 19.624], [9.039, 2.044, 16.461], [8.942, 7.305, 19.192], [9.254, 9.282, 19.944], [2.294, 5.904, 22.095], [3.793, 0.541, 17.172], [6.431, 7.655, 22.384], [3.686, 3.082, 19.31], [6.431, 0.654, 22.383], [6.552, 6.005, 18.238], [7.544, 5.904, 22.098], [10.313, 7.66, 23.855], [1.545, 0.627, 20.3], [3.767, 2.404, 23.486], [5.017, 2.411, 21.901], [5.062, 4.159, 23.857], [5.063, 0.656, 23.856], [5.015, 5.914, 21.9], [9.426, 5.104, 15.988], [0.891, 5.448, 14.062], [4.141, 9.671, 11.302], [0.676, 2.37, 14.731], [0.466, 1.995, 16.42], [7.332, 6.842, 15.649], [8.107, 8.366, 14.309], [2.171, 1.597, 17.482], [6.794, 5.431, 13.253], [6.832, 1.026, 15.342], [7.182, 2.297, 16.646], [3.95, 0.104, 19.174], [2.574, 9.195, 17.524], [9.123, 6.657, 13.639], [0.533, 3.444, 13.139], [0.458, 8.874, 16.744], [7.525, 9.353, 18.819], [0.573, 0.021, 15.971], [1.539, 7.434, 15.98], [7.902, 5.302, 14.768], [0.713, 5.511, 16.165], [6.207, 0.656, 20.338], [9.201, 8.398, 16.388], [5.364, 1.792, 17.502], [6.933, 3.922, 15.779]]}, "structure_after_r2SCAN": {"cell_angstrom": [10.5, 10.5, 29.0], "elements": "O Si O Si O O O Si Si Si Si O O O O O O O Si O O O O O O O O Si Si O O O Si Si Si Si O O O O O Si O Si Si O O Si O O O Si Si Si O O Si O O O O O O O O O O Si Si O O Si O O O Hf Hf O O O O Hf Hf O O Hf O O O Hf Hf O Hf O O O O O O Hf Hf Hf O Hf Hf O O O O O O O O O Hf Hf Hf O O O O Hf Hf O O O Hf O O Hf O Hf Hf O Hf O O O O Hf O O O O O O Nb O Nb O Mg O O O Nb O O O Mg Nb O O O Nb Nb O O O O", "tags": "0001110010001000011100110010001011000011000011100001111111001111101111101221112211222212211111211122221112111111111222212222221111212121221222221111111111111111111111111", "positions_angstrom": [[5.39, 8.342, 5.721], [2.246, 3.444, 5.805], [2.34, 6.485, 7.789], [0.264, 6.165, 12.818], [8.948, 5.813, 10.041], [7.017, 2.229, 12.648], [1.194, 2.421, 5.088], [0.856, 8.887, 6.304], [7.725, 4.787, 9.929], [4.861, 2.137, 6.42], [2.404, 6.354, 6.16], [0.125, 1.775, 7.413], [9.955, 8.596, 9.883], [1.341, 10.381, 5.866], [5.27, 7.155, 8.037], [6.27, 3.005, 6.432], [5.158, 4.375, 8.28], [3.259, 3.323, 9.964], [2.471, 2.038, 10.686], [4.945, 6.678, 12.45], [3.773, 2.955, 5.513], [7.704, 4.504, 8.316], [8.573, 9.972, 13.161], [5.002, 3.981, 12.348], [3.962, 6.274, 5.792], [1.108, 8.76, 7.901], [2.041, 8.423, 10.12], [6.443, 4.4, 7.284], [5.823, 9.786, 6.335], [7.312, 9.922, 5.746], [8.604, 0.107, 10.53], [1.628, 7.661, 5.565], [5.813, 5.37, 12.165], [8.471, 2.906, 12.298], [0.986, 2.712, 8.393], [5.941, 8.342, 8.892], [6.418, 5.698, 6.292], [5.719, 9.681, 7.964], [3.408, 0.69, 10.541], [0.745, 7.532, 12.141], [4.353, 1.982, 7.971], [0.433, 1.247, 5.909], [5.031, 0.62, 5.862], [8.786, 10.09, 6.299], [0.671, 8.666, 10.991], [4.89, 8.483, 10.111], [6.194, 10.164, 11.605], [1.553, 7.498, 8.803], [9.752, 8.802, 6.036], [9.444, 0.815, 5.447], [1.853, 4.984, 5.47], [5.511, 2.497, 11.948], [10.418, 5.153, 10.042], [5.02, 7.806, 13.627], [0.41, 10.051, 11.779], [2.016, 2.444, 12.102], [9.399, 0.165, 11.966], [5.646, 2.512, 10.303], [0.121, 3.906, 9.04], [8.699, 10.322, 7.914], [7.496, 8.376, 9.298], [6.418, 5.426, 10.642], [9.115, 3.845, 13.435], [0.788, 6.372, 9.587], [1.334, 1.705, 9.58], [2.088, 3.343, 7.404], [0.276, 4.953, 11.642], [8.694, 9.505, 9.353], [4.612, 3.079, 9.138], [8.239, 3.525, 10.821], [9.61, 1.761, 12.225], [5.295, 6.881, 6.435], [6.864, 7.642, 20.112], [8.478, 0.728, 23.706], [8.15, 9.478, 21.892], [4.327, 7.548, 16.92], [8.036, 7.622, 17.606], [1.606, 7.754, 20.117], [10.919, 0.732, 23.655], [5.622, 9.484, 21.696], [4.608, 7.156, 15.022], [6.089, 9.406, 19.462], [1.788, 4.227, 22.181], [3.227, 4.226, 23.708], [5.668, 7.732, 23.654], [9.624, 5.978, 23.281], [6.588, 4.263, 20.094], [8.478, 4.227, 23.71], [2.901, 2.477, 21.894], [9.616, 2.648, 19.665], [6.055, 2.452, 19.436], [0.783, 9.478, 18.391], [6.284, 0.149, 13.725], [6.008, 8.548, 17.438], [3.228, 0.726, 23.707], [0.97, 6.336, 17.674], [4.76, 1.299, 12.728], [9.534, 4.594, 19.826], [8.15, 2.479, 21.894], [4.373, 5.977, 23.282], [4.374, 9.476, 23.281], [7.038, 4.229, 22.183], [4.375, 8.089, 19.538], [10.896, 5.952, 19.587], [2.451, 2.546, 19.254], [2.9, 9.478, 21.893], [1.756, 4.278, 20.046], [4.359, 5.958, 17.97], [7.974, 2.585, 18.486], [1.89, 3.969, 16.513], [9.553, 0.732, 20.143], [4.04, 8.977, 12.969], [0.582, 2.514, 18.337], [4.914, -0.033, 15.184], [2.786, 9.318, 19.434], [1.787, 0.728, 22.182], [9.624, 2.478, 23.283], [10.919, 4.233, 23.652], [10.873, 2.485, 21.697], [6.46, 8.568, 13.809], [8.479, 7.727, 23.707], [1.788, 7.728, 22.179], [9.623, 9.477, 23.282], [3.228, 7.726, 23.706], [10.872, 9.487, 21.696], [10.872, 5.986, 21.696], [5.722, 6.023, 19.47], [9.535, 1.746, 16.486], [9.48, 7.374, 19.09], [9.778, 9.381, 19.762], [2.9, 5.976, 21.893], [4.328, 0.491, 16.949], [7.038, 7.728, 22.182], [4.272, 3.122, 19.066], [7.037, 0.727, 22.181], [7.104, 6.013, 18.083], [8.151, 5.977, 21.895], [10.919, 7.733, 23.652], [2.128, 0.71, 20.09], [4.373, 2.477, 23.283], [5.623, 2.483, 21.699], [5.668, 4.232, 23.654], [5.669, 0.729, 23.654], [5.622, 5.986, 21.698], [9.83, 5.046, 15.834], [1.2, 5.416, 13.908], [4.459, 9.85, 11.329], [0.952, 2.455, 14.685], [0.94, 1.904, 16.329], [7.742, 6.84, 15.582], [8.448, 8.268, 14.205], [2.734, 1.612, 17.261], [6.959, 5.345, 13.297], [7.383, 0.962, 15.177], [7.698, 2.163, 16.533], [4.479, 0.11, 18.965], [3.095, 9.165, 17.337], [9.362, 6.576, 13.528], [0.721, 3.393, 13.039], [0.956, 8.813, 16.564], [8.078, 9.451, 18.625], [1.154, -0.031, 15.784], [1.959, 7.43, 15.706], [8.211, 5.25, 14.74], [1.135, 5.5, 15.982], [6.763, 0.713, 20.149], [9.674, 8.403, 16.214], [5.938, 1.679, 17.366], [7.379, 3.816, 15.736]]}, "run_times": ["melt and quench of 2 cells with the learned potential PET-MAD, 64 runs (169 atoms): 3,470 to 7,090 s each on 4 vCPUs (AMD EPYC, Intel Xeon).", "r²SCAN relaxation, 128 runs (169 atoms): 114 to 1,054 s each on 16 vCPUs (AMD EPYC, Intel Xeon).", "HSE06 single point, 4 runs (169 atoms): 475 to 845 s each on 16 vCPUs (AMD EPYC, Intel Xeon)."]}